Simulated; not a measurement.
{"formula": "CoGeF6", "space_group": "R-3", "property": "magnetic ground state among collinear orders", "method": {"name": "r²SCAN+U (U = 2.3 eV on Co)", "program": "dft", "known_error": "On oxides and halides with a U in our tests, it told rightly whether a magnet has a net moment or is an antiferromagnet in 158 of 184, missed measured ordered moments by 0.3 μB on average, and gave an order to 10 of 11 that really have none. Its competing phases and elements may have used one too. Put on one zero, their energies agreed within 0.13 meV per atom in nine of ten, but about one magnetic run in fifty ended in another state."}, "notes": ["The moments are spins alone, and a site's is that within a sphere whose radius is about 0.4 of its atom's shortest bond.", "In our tests on five chlorides and bromides, the gap in r²SCAN with a U was up to 1.5 eV too narrow. We have tested no fluoride, whose gap may be several eV too narrow."], "caution": "Some of these results are doubtful; see the notes after them.", "structure": {"cell": {"a": 4.989, "c": 13.224}, "sites": [["Co", "3a", 0, 0, 0], ["Ge", "3b", 0, 0, 0.5], ["F", "18f", 0.0256, 0.386, 0.2452]], "relaxed_in": "r²SCAN+U (U = 2.3 eV on Co)", "starting_structure": "a calculated one, made by putting other elements into a structure from the Materials Project or the Crystallography Open Database and relaxing it with the learned potential PET-OMat"}, "values": {"magnetic_order": "antiferromagnetic", "kind_of_order_is_decided_in_this_method": true, "net_moment_μB_per_formula_unit": 0.0, "site_moments_μB": {"Co": [2.67, -2.67]}, "list_of_orders": [{"order": "the ground state's order (spins opposed in none of the Co–Co pairs at 4.99 Å and all at 5.27 Å)", "energy_meV_per_magnetic_atom": -1.0}, {"order": "spins opposed in 2/3 of the Co–Co pairs at 4.99 Å and 2/3 at 5.27 Å", "energy_meV_per_magnetic_atom": -0.8}, {"order": "spins opposed in 2/3 of the Co–Co pairs at 4.99 Å and 1/3 at 5.27 Å", "energy_meV_per_magnetic_atom": -0.4}, {"order": "parallel spins", "energy_meV_per_magnetic_atom": 0}]}, "ground_state": {"method": "r²SCAN+U", "program": "dft", "energy_above_hull_meV_per_atom": 0}, "notes_on_the_results": {"notes": ["By their coarse meshes of k-points, the list's energies can be several meV off.", "Spins are parallel out to 4.99 Å, and opposed in all of the Co–Co pairs at 5.27 Å and in all at 7.25 Å. The spins form alternating (001) layers, 4.4 Å apart.", "This is the lowest state found from five collinear starts. The list's distances and energies, per Co, are from rougher runs with fewer k-points, on the structure relaxed from parallel spins. With the full k-points, and relaxed only where that promised a gain, this state lies 1.0 meV per Co below parallel spins. Relaxing this order promised next to no gain, so its structure is the one to which the parallel start relaxed. The list leaves out the state without moments, which lies at +3014.", "The electrons with a U may settle in several states, and this is the lowest that a search found in this cell."]}}